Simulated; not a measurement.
{"formula": "ZrMnP", "space_group": "P-62m", "property": "magnetic ground state among collinear orders", "method": {"name": "r²SCAN", "program": "dft", "known_error": "On metals of V to Ni other than oxides and halides in our tests, it told rightly whether a magnet has a net moment or is an antiferromagnet in 82 of 96, made strong magnets' net moments 14% too large on average, and gave moments to 13 of 22 that have no magnetic order. Its competing phases and elements may have used any of our builds. Put on one zero, their energies agreed within 0.13 meV per atom in nine of ten, but about one magnetic run in fifty ended in another state."}, "notes": ["The moments are spins alone, and a site's is that within a sphere whose radius is about 0.4 of its atom's shortest bond.", "A label such as P1 counts that element's sites, in the structure's order.", "Plain r²SCAN's moments in the antiferromagnetic metals that we tested were about right where the measured ones are large, but 1 to 2 μB too high where those are about 2 μB or less. Plain r²SCAN also gives moments, small or large, to many metals that have no magnetic order.", "r²SCAN's large moments on Mn made several metals' volumes over 5% too large in our tests."], "caution": "Some of these results are doubtful; see the notes after them.", "structure": {"cell": {"a": 6.604, "c": 3.644}, "sites": [["Zr", "3f", 0.4075, 0, 0], ["Mn", "3g", 0.7557, 0, 0.5], ["P", "1a", 0, 0, 0], ["P", "2d", "1/3", "2/3", 0.5]], "relaxed_in": "r²SCAN", "starting_structure": "a calculated one from the Open Quantum Materials Database"}, "values": {"magnetic_order": "antiferromagnetic", "kind_of_order_is_decided_in_this_method": true, "net_moment_μB_per_formula_unit": 0.0, "site_moments_μB": {"Zr": [0.22, -0.22, 0.05, -0.05], "Mn": [3.12, -3.12], "P1": [0.03, -0.03]}, "list_of_orders": [{"order": "the ground state's order (spins opposed in none of the Mn–Mn pairs at 2.77 Å, none at 3.71 Å and 2/3 at 4.37 Å)", "energy_meV_per_magnetic_atom": -39}, {"order": "spins opposed in 2/3 of the Mn–Mn pairs at 2.77 Å, none at 3.71 Å and 2/3 at 4.37 Å", "energy_meV_per_magnetic_atom": -21}, {"order": "spins opposed in 2/3 of the Mn–Mn pairs at 2.77 Å, none at 3.71 Å and 1/3 at 4.37 Å", "energy_meV_per_magnetic_atom": -16.1}, {"order": "parallel spins", "energy_meV_per_magnetic_atom": 0}]}, "measured": ["Measured on ZrMnP (Pnma): net moment 0.633 μB/atom (at 50 K, by magnetometry, on a single crystal).", "Measured on ZrMnP (orthorhombic TiNiSi-type, Pnma): saturation moment per atom 0.6333 μB (single crystal, 50 K, magnetometry)."], "ground_state": {"method": "r²SCAN", "program": "dft", "energy_above_hull_meV_per_atom": 30}, "notes_on_the_results": {"notes": ["By their coarse meshes of k-points, the list's energies can be several meV off.", "The crystal lies 30 meV per atom above another structure of this formula, one from the Materials Project in space group Pnma.", "Spins are parallel out to 3.64 Å, and opposed in 2/3 of the Mn–Mn pairs at 4.41 Å and in none at 4.59 Å. The spins form (100) layers 1.4 to 2.9 Å apart, three up and three down.", "This is the lowest state found from nine collinear starts. The list's distances and energies, per Mn, are from rougher runs with fewer k-points, on the structure relaxed from parallel spins. With the two compared states relaxed and with the full k-points, this state lies 54 meV per Mn below parallel spins. The list leaves out further states, from +23 up.", "By our own fit to the orders' energies, the couplings compete. So a non-collinear order, which this search leaves out, may be lower.", "In its magnetic order, a distortion strains the crystal by up to 0.2% and shifts atoms by up to 0.01 Å, which is averaged out in the structure that is given."]}}